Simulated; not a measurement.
{"formula": "Cs2VI5Cl", "space_group": "Cm", "property": "plasma frequency and Fermi velocity", "method": {"name": "r²SCAN+U+rVV10 (U = 1 eV on V)", "program": "The DFT code and BoltzTraP2 26.3.1", "known_error": "In our tests on 28 metals, its plasma frequencies missed the measured ones by 13% in the median and were mostly too high, most of all in the magnets Fe and FeSn, at 1.7 and 2.6 times the measured."}, "notes": ["BoltzTraP2 interpolated the bands from 476 irreducible k-points. The sums over the Fermi surface are at 300 K, without spin–orbit coupling. The plasma frequency is Drude's, unscreened. All electrons are taken to have one mean free path λ, which isn't calculated. Correlations that make electrons heavier are left out.", "These figures depend on the U, and this method can leave a real Mott insulator metallic.", "These are the figures of the magnetic order that is given, and can change much with that order.", "The remaining notes are on the crystal's structure and ground state.", "r²SCAN+U+rVV10 can choose the wrong magnetic order, or give one to a crystal that really has none.", "With a U, an order of the d orbitals can distort a crystal far more than it really does."], "caution": "The crystal's structure or ground state is in some doubt; see the notes after the results.", "structure": {"cell": {"a": 10.722, "b": 11.826, "c": 7.608, "beta": 133.26}, "sites": [["Cs", "4b", 0, 0.2377, 0], ["V", "2a", 0.4682, 0, 0.4718], ["I", "2a", 0.2647, 0, 0.9856], ["I", "2a", 0.7227, 0, 0.977], ["I", "2a", 0.7474, 0, 0.4995], ["I", "4b", 0.4937, 0.2332, 0.4932], ["Cl", "2a", 0.248, 0, 0.4526]], "relaxed_in": "r²SCAN+U+rVV10 (U = 1 eV on V)", "starting_structure": "a calculated one from the Alexandria database"}, "values": {"plasma_frequency_eV": 0.33, "rms_fermi_velocity_1e5_m_per_s": 0.94, "resistivity_times_mean_free_path_1e-16_ohm_m2": 493, "lowest_plasma_frequency_eV": 0.27, "highest_plasma_frequency_eV": 0.39, "resistivity_times_mean_free_path_along_best_axis_1e-16_ohm_m2": 417, "resistivity_times_mean_free_path_along_worst_axis_1e-16_ohm_m2": 655, "spin_polarisation_of_current_percent": 81}, "ground_state": {"method": "r²SCAN+U+rVV10", "program": "dft", "energy_above_hull_meV_per_atom": 74, "magnetic_order": "ferromagnetic", "kind_of_order_is_decided_in_this_method": false}, "notes_on_the_results": {"notes": ["The plasma frequency is 0.39 eV along b, 0.33 at 17° from the normal to the ab plane and 0.27 at 17° from a, with a root mean square of 0.33.", "The resistivity times λ is 417 × 10⁻¹⁶ Ω m² along b, 462 at 13° from the normal to the ab plane and 655 at 13° from a, with a harmonic mean of 493.", "The mean plasma frequency is 0.32 eV for the majority spin and 0.10 eV for the minority spin, which add in squares. In these sums the two spins have 0.17 and 0.01 states per eV and atom, with root-mean-square velocities of 0.93 and 1.08 × 10⁵ m/s. With one relaxation time, the current's spin polarisation is 81%, in favour of the majority spin.", "The remaining notes are on the crystal's structure and ground state.", "The crystal's relaxation began in space group I4mm with 9 atoms in the primitive cell, and didn't keep that symmetry.", "The magnetic order is undecided, since the lowest states are too close to rank with confidence.", "The crystal comes out as a metal with its U, which suits insulators: a U favours moments, and an order of charges or orbitals that would open a gap can be missed.", "Spin–orbit coupling takes the ground state's density of states at the Fermi level from 0.31 to 0.65 per eV per atom. So large a change may come from a sharp peak, and is then unreliable."]}, "run_times": {"this_property": ["r²SCAN+U+rVV10 single point with band energies, 5 runs (9 atoms, 384 k-points, spin-polarised): from 67 s (bands at 168 k-points) to 4.0 min (bands at 476 k-points) on 16 vCPUs, summing to 11 min.", "BoltzTraP2, band interpolation and Boltzmann transport, 3 runs (9 atoms, 11 bands): from 3 s (68 irreducible k-points) to 4 s (476 irreducible k-points) on 4 vCPUs (AMD EPYC), summing to 10 s.", "Together these used 2.9 vCPU-hours."]}}